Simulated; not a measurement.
{"formula": "CdO", "space_group": "Fm-3m", "property": "pair of antisites", "of": {"defect": "Cd and O on each other's sites", "charge": 0}, "method": {"name": "r²SCAN supercell, relaxed in a fixed cell", "program": "dft", "known_error": "It wasn't checked against measurement; in seven tests a larger cell changed it by up to 0.34 eV, and may change it by more where the two atoms aren't neighbours or leave their sites."}, "notes": ["Only the neutral defect was calculated, though in a crystal with a gap a charged one may cost less.", "The remaining notes are on the crystal's structure and ground state.", "The gap of an oxide of Zn, Cd, In or tetravalent Sn in r²SCAN is often half the real one."], "caution": "The crystal's structure or ground state is in some doubt; see the notes after the results.", "values": {"energy_to_exchange_two_nearby_atoms_eV": null}, "structure": {"cell": {"a": 4.706}, "sites": [["Cd", "4a", 0, 0, 0], ["O", "4b", 0.5, 0.5, 0.5]], "relaxed_in": "r²SCAN", "starting_structure": "a measured one from the Crystallography Open Database"}, "ground_state": {"method": "r²SCAN", "program": "dft", "energy_above_hull_meV_per_atom": 0, "magnetic_order": "none"}, "notes_on_the_results": {"notes": ["Its energy isn't settled. The electrons or holes that it frees crowd the bands of so small a supercell, which can make its energy far too high. In a supercell of 54 atoms that repeats every 10.0 Å, the calculation gave 7.82 eV for the exchange of Cd–O (4.08 Å). That is after 1.28 eV was taken off, by an estimate, for electrons or holes that crowd the bands. A lone swap's energy in this crystal may be very different, so nothing here counts as a value. A learned potential (PET-OMat) gave DFT its first guess.", "The remaining notes are on the crystal's structure and ground state.", "Learned potentials relaxed some other structures of this formula and put them higher, and DFT didn't calculate them, so one may still be lower."]}, "run_times": {"this_property": ["The learned potential PET-OMat, relaxations of a supercell with an antisite pair, 2 runs (54 atoms, 1 defect position): 23 to 43 s each on 16 vCPUs (AMD EPYC).", "r²SCAN relaxation in a fixed cell, 3 runs (54 atoms, 3×3×3 k-mesh): from 2.5 min (4 steps) to 8.8 min (5 steps) on 16 vCPUs (AMD EPYC), summing to 20 min.", "r²SCAN single point, 2 runs (2 atoms): 1 s (18×18×18 k-mesh) and 1 s (9×9×9 k-mesh) on 4 vCPUs (AMD EPYC).", "r²SCAN single point (54 atoms, 6×6×6 k-mesh): 7.1 min on 16 vCPUs (AMD EPYC).", "Together these used 7.5 vCPU-hours.", "Its runs, timed or not, include those on the perfect crystal."]}}